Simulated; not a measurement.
{"formula": "Y2AgZn16", "space_group": "R3m", "property": "optical response and colour of a metal", "method": {"name": "r²SCAN", "program": "dft", "known_error": "In our tests on 21 metals, its reflectance near 633 nm missed the measured one by 4 percentage points in the median, but by 19 to 28 in copper, TiN and AuAl₂, and in an earlier test by 38 in VN."}, "notes": ["The spectrum is that of independent particles, without local fields or spin–orbit coupling. The free electrons' damping isn't calculated, but taken as 0.1 eV. The transitions between bands are smeared by 0.1 eV, and their lifetimes, which would smooth peaks and dips, are left out.", "A reflectance is a flat surface's at normal incidence, and the colour is that of its mirror reflection in daylight. They and ε are means over polarisations. The film is free-standing and has that mean ε, and the sunlight is AM1.5G. The sphere is far smaller than the wavelength, and a value for a range is a mean over photon energy. The dip is the lowest clear local minimum from 390 to 750 nm, and its place is only rough.", "The lowest plasmon is taken as the first energy at which ε₁ rises through zero with an ε₂ under 2, or under 5 if that zero is sharp. The strongest peak of energy loss can lie far higher. Over 8 eV ε₁ often grazes zero, so the plasmon can be many eV wide, and another zero could have counted. Its energy hasn't been tested against measurement."], "values": {"unscreened_plasma_energy_of_free_electrons_eV": 3.95, "polarisation_of_plasmon_and_onset": "none, as they are those of the mean ε", "lowest_plasmon_eV": 12.18, "interband_onset_eV": null, "reflectance_percent": {"450 nm": 64, "550 nm": 57, "633 nm": 55, "650 nm": 56}, "permittivity_at_633_nm": {"ε1": 1.4, "ε2": 23}, "dip_in_reflectance": {"wavelength_nm": 650, "reflectance_percent": 55}, "interband_ε2": {"0.5 eV": 129, "0.75 eV": 64, "1 eV": 38, "1.25 eV": 29, "1.5 eV": 27, "2 eV": 24, "3 eV": 20, "5 eV": 5.7}, "colour_CIELAB": {"L*": 81, "a*": 0, "b*": -6, "C*": 6}, "sunlight_absorbed_by_an_opaque_piece_percent": 35, "daylight_through_a_10_nm_film_percent": 16, "width_of_hyperbolic_range_eV": 0.0, "absorption_of_a_small_sphere_in_water_um2_per_um3": {"400 to 700 nm": 10, "700 to 1350 nm": 4.8}, "mean_interband_ε2_from_800_to_2500_nm": 49}, "structure": {"cell": {"a": 8.887, "c": 13.017}, "sites": [["Y", "3a", 0, 0, 0], ["Y", "3a", 0, 0, 0.3235], ["Ag", "3a", 0, 0, 0.5638], ["Zn", "3a", 0, 0, 0.7679], ["Zn", "9b", 0.1625, 0.8375, 0.1486], ["Zn", "9b", 0.1677, 0.8323, 0.4952], ["Zn", "9b", 0.1711, 0.8289, 0.8419], ["Zn", "18c", 0.0376, 0.3707, 0.3284]], "relaxed_in": "r²SCAN", "starting_structure": "a calculated one from the Alexandria database"}, "ground_state": {"method": "r²SCAN", "program": "dft", "energy_above_hull_meV_per_atom": 0, "magnetic_order": "none"}, "notes_on_the_results": {"notes": ["The free electrons' plasma energy is 3.95 eV (3.9 across c and 4.0 along c). The mean ε₁ first rises through zero at 1.88 eV, but with an ε₂ of 22 that is too damped to count as a plasmon. The lowest zero that is sharp, or has little loss, is the plasmon at 12.18 eV.", "Up to 8 eV, the mean ε₂ of the transitions between bands has a local peak of 29 at 2.5 eV. It is already over 1 at 0.3 eV, the lowest energy that is looked at, so no onset is given. A clear window, in which it stays under 1 just above the plasmon, is looked for only where the plasmon lies under 5 eV.", "At 633 nm, by axis, ε is 3.5 + 25i across c and −2.7 + 20i along c.", "The absorption of a small sphere of it in water has no strong, clear peak between 0.5 and 5 eV, but rises to 67 μm² per μm³ by 5 eV. The sphere's plasmon needs ε₁ near −3.5 and a small ε₂.", "From 1.78 eV to 2.09 eV, ε₁ is negative for one polarisation and positive for another, and that is the widest of several such stretches. But to count as hyperbolic it has to be larger in size than ε₂ in both, and no such range is 0.05 eV wide. Within that stretch it comes nearest at 1.92 eV, where ε is 3.4 + 24i across c and −3.9 + 20i along c."]}, "run_times": {"this_property": ["r²SCAN single point with independent-particle optics (19 atoms, 200 k-points, 218 bands, k·p interpolation between the k-points): 3.7 min on 4 vCPUs (AMD EPYC)."]}}